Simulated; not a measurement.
{"formula": "BiCoPtO6", "space_group": "P-31c", "property": "orbital make-up of the electronic states", "method": {"name": "r²SCAN+U (U = 2.3 eV on Co), with Löwdin's projections of the states", "program": "our DFT code", "known_error": "In our tests on eleven compounds of Cr to Ni, VASP's U, which acts on other orbitals than our DFT code's, gave the d states 1 to 9 points more of the valence edge, in one made the lowest empty state another band's, and moved the d states' centre up by up to 0.4 eV and the anion's p down by up to 0.6 in the five where those were compared, while another choice of orbitals often changes a share by 10 to 60% of itself."}, "notes": ["Our DFT code projects the states on free atoms' orbitals, made orthogonal by Löwdin's method, and our own script averages over energy, so counts and shares are approximate.", "A shell's centre is the mean energy of the middle 80% of its filled states, over all its element's atoms, and its marks are the means around their 10% and 90% points. Its count includes its share of the bonds, so a formally empty shell has one too.", "What a shell has below the lowest energy that is counted, as in the 2s bands of N, O and F, is left out, so its count can be short.", "Energies are from the Fermi level, and states are counted down to −12 eV, or −17 for Bi 6s. A shell may have gaps between its marks, so its centre is a mean and needn't be a level. Weight in a distant band can pull a mark far out, and the centre too.", "The U lowers the filled states of the shell that it acts on and raises the empty ones, so these figures depend on its size.", "Densities of states are of both spins, and are converged to about 5%, except beside narrow peaks and in dips. Those at the Fermi level are averaged over about 0.1 eV, so beside a steep edge they take in its tail.", "The rest of the states lies in shells that aren't named, such as most elements' outer s, or in no orbital, as between the atoms. Most metals' empty p shells aren't projected on, so their neighbours' counts and shares take in part of that weight.", "These states are calculated without spin–orbit coupling, which would split Bi 6p and Pt 5d."], "caution": "The crystal's structure or ground state is in some doubt; see the notes after the results.", "values": {"filled_shells": {"Bi 6s": {"electrons_per_atom": 1.4, "centre_eV": -9.23, "lower_mark_eV": -10.6, "upper_mark_eV": -2.1}, "Bi 6p": {"electrons_per_atom": 1.1, "centre_eV": -5.06, "lower_mark_eV": -7.2, "upper_mark_eV": -1.8}, "Co 3d": {"electrons_per_atom": 7.1, "centre_eV": -2.59, "lower_mark_eV": -5.4, "upper_mark_eV": -0.8}, "Pt 5d": {"electrons_per_atom": 7.4, "centre_eV": -4.27, "lower_mark_eV": -7.0, "upper_mark_eV": -0.5}, "O 2p": {"electrons_per_atom": 4.9, "centre_eV": -3.63, "lower_mark_eV": -6.7, "upper_mark_eV": -0.8}}, "states_at_the_fermi_level_per_eV_per_atom": 0.31, "mean_states_per_eV_per_atom_in_ranges_from_the_fermi_level": {"−1.5 to 0 eV": 0.71, "−0.3 to 0 eV": 0.75, "0 to 0.3 eV": 0.14, "0 to 1.5 eV": 0.15}, "shares_at_the_fermi_level_percent": {"O 2p": 62, "Pt 5d": 26, "Co 3d": 8, "Bi 6s": 1, "the rest": 2}, "states_at_the_fermi_level_per_eV_per_atom_of_its_element": {"Bi 6s": 0.038, "Bi 6p": 0.012, "Co 3d": 0.22, "Pt 5d": 0.73, "O 2p": 0.29}}, "structure": {"cell": {"a": 5.059, "c": 9.163}, "sites": [["Bi", "2b", 0, 0, 0], ["Co", "2c", "1/3", "2/3", 0.25], ["Pt", "2d", "2/3", "1/3", 0.25], ["O", "12i", 0.0124, 0.3697, 0.1344]], "relaxed_in": "r²SCAN+U (U = 2.3 eV on Co)", "starting_structure": "a calculated one from the Alexandria database"}, "ground_state": {"method": "r²SCAN+U", "program": "our DFT code", "energy_above_hull_meV_per_atom": 70, "magnetic_order": "none"}, "notes_on_the_results": {"notes": ["Within 1.5 eV of the Fermi level the density of states, per eV and atom and averaged over about 0.1 eV, is highest (0.97) at −1.05 eV. It stays above half of that from −1.33 to −0.03 eV. Within 1.5 eV of the Fermi level it is lowest (0.053) at the upper end of that range.", "The remaining notes are on the crystal's structure and ground state.", "The crystal comes out as a metal with its U, which suits insulators: a U favours moments, and an order of charges or orbitals that would open a gap can be missed.", "Spin–orbit coupling takes the ground state's density of states at the Fermi level from 0.31 to 0.22 per eV per atom."]}, "run_times": {"this_property": ["Our DFT code, r²SCAN+U single point with density of states (18 atoms, 256 k-points, 1,575-point k-mesh for the density of states): 23 s on 16 vCPUs (AMD EPYC)."]}}